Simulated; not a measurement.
{"material": "amorphous Si₅₈Mg₃₄Ca₈ oxynitride with 24% N", "nominal_atomic_percent": {"Ca": 3.32, "Mg": 14.1, "N": 14.04, "O": 44.47, "Si": 24.06}, "how_its_cells_were_made": "The learned potential PET-MAD-S 1.6 cooled 6 melts of about 100 atoms (starting temperature 3700 to 4100 K) at 81 to 90 K/ps, with its pressure corrected to DFT's, to 45% of their starting temperature, and then to 300 K in a few ps. VASP, in r²SCAN+rVV10 without spin, then relaxed each glass's atoms and volume at 0 K. Springs kept the hot anions from pairing. So fast a quench leaves more disorder than a real glass has, and the composition may really crystallise or unmix.", "cell": "Number 6 of 6. One cell's values scatter about the glass's.", "atoms_in_the_cell": {"Ca": 4, "Mg": 14, "N": 14, "O": 45, "Si": 24}, "structure": {"method": "A learned potential's quench, last relaxed in r²SCAN+rVV10 by our DFT code.", "cubic_cell_side_angstrom": 10.828, "positions_angstrom": {"Ca": [[2.94, 7.8, 1.74], [8.51, 6.02, 0.17], [7.68, 0.79, 8.1], [5.05, 7.48, 4.77]], "Mg": [[3.06, 1.62, 4.45], [1.65, 5.26, 9.92], [10.05, 6.18, 4.58], [10.75, 6.84, 8.34], [7.28, 5.08, 5.63], [1.64, 1.15, 2.02], [4.6, 4.03, 5.44], [9.18, 2.34, 1.0], [7.14, 8.51, 7.18], [5.29, 2.27, 10.45], [0.85, 10.11, 0.37], [6.24, 8.54, 1.92], [8.6, 1.4, 4.27], [3.26, 8.51, 8.77]], "N": [[5.43, 10.44, 1.63], [0.3, 6.91, 1.05], [6.23, 0.64, 6.37], [9.4, 7.64, 3.31], [10.64, 0.88, 1.21], [7.2, 9.4, 9.23], [1.98, 4.79, 1.25], [9.45, 10.39, 3.48], [9.41, 9.17, 0.82], [3.77, 10.35, 7.75], [2.04, 6.87, 8.58], [4.21, 5.94, 6.71], [4.37, 8.86, 10.58], [1.62, 10.26, 9.36]], "O": [[0.65, 3.02, 6.71], [6.47, 2.48, 8.98], [0.7, 9.12, 2.45], [4.65, 4.46, 1.86], [8.61, 2.76, 2.85], [0.03, 8.84, 7.61], [0.8, 5.7, 3.56], [0.47, 9.1, 5.08], [9.27, 7.57, 9.46], [3.09, 4.66, 3.89], [2.85, 2.48, 2.54], [7.3, 5.1, 2.11], [9.79, 2.33, 8.57], [5.83, 5.26, 4.25], [4.97, 2.44, 4.35], [2.66, 10.33, 1.26], [6.26, 3.75, 6.57], [5.19, 6.95, 2.4], [8.78, 3.71, 10.56], [9.89, 4.77, 1.98], [5.85, 5.04, 8.82], [9.08, 1.83, 6.07], [6.82, 7.61, 0.25], [4.29, 0.05, 4.94], [8.74, 8.99, 5.73], [2.39, 1.91, 8.51], [9.66, 10.29, 9.26], [1.34, 0.51, 3.88], [6.08, 2.26, 1.3], [3.12, 2.79, 6.06], [6.84, 6.59, 6.8], [3.95, 0.78, 10.24], [8.72, 4.85, 4.42], [6.97, 8.8, 3.72], [0.18, 0.5, 7.21], [2.88, 7.31, 3.96], [5.3, 7.53, 8.7], [2.44, 4.37, 8.12], [7.99, 0.6, 1.35], [10.12, 6.89, 6.34], [10.61, 4.95, 9.17], [8.25, 4.33, 8.07], [5.46, 8.89, 6.35], [1.75, 5.77, 5.94], [6.79, 0.84, 3.64]], "Si": [[2.95, 0.42, 8.87], [0.37, 10.08, 3.79], [6.44, 0.88, 1.98], [5.94, 8.42, 9.96], [8.76, 9.03, 9.94], [5.66, 1.1, 4.85], [5.72, 5.43, 2.64], [10.32, 1.96, 7.04], [0.25, 10.25, 8.41], [9.43, 3.84, 9.11], [5.51, 6.24, 7.72], [9.41, 10.7, 1.69], [4.89, 10.38, 6.51], [8.57, 4.35, 2.9], [6.68, 3.81, 8.11], [2.65, 5.89, 7.36], [3.12, 4.05, 2.32], [4.15, 10.33, 0.56], [2.18, 2.98, 7.31], [2.21, 5.94, 4.4], [0.57, 5.49, 1.89], [8.52, 8.92, 4.0], [10.28, 8.06, 1.92], [10.27, 8.47, 6.16]]}}, "density": {"method": "The volume that VASP's r²SCAN+rVV10 gave after the learned potential's quench.", "known_error": "It was 4% from the measured density (root mean square) in 45 oxide glasses and dense films.", "g_per_cm3": 2.73}, "thermal_conductivity": {"method": "Calculated by the harmonic theory of Allen and Feldman, in r²SCAN+rVV10 without spin, by our plane-wave PAW DFT code. That relaxed the cell's atoms again at its volume, to 0.003 eV/Å, and found its force constants by perturbation theory, at 500 eV and Γ. They were interpolated to 4×4×4 wavevectors, with the long-ranged forces of the Born charges. A mode's diffusivity sums its couplings to the others by the heat flux, and we gave that sum's delta function a Gaussian's standard deviation of 1.4 meV, which is four spacings of the lower half of the modes. The modes have Bose–Einstein statistics, and the structure is frozen at every temperature. Anharmonicity, the long free paths of sound waves, any electrons' heat and a film's interfaces are left out.", "known_error": "It usually reads low, and it failed its check on films. For about 55 bulk oxide glasses at room temperature, it gave a median 0.8 of the measured value, and 0.65 to 1.1 for eight in ten. About a quarter of those were measured as diffusivities, which we multiplied by our own heat capacities. For 19 oxide and nitride films the median was 0.8 too, but that range was 0.5 to 1.6, and it predicted the changes between one laboratory's films no better than assuming none. In–Zn and In–Ga–Zn oxides read 0.45 to 0.75, and no oxide of Hf or Zr could be checked. Other temperatures are nearly unchecked, and the cold values can be much lower still, as Si₃N₄'s was at 100 K.", "at_300_k_w_per_m_k": 0.993, "along_x_y_and_z_at_300_k_w_per_m_k": [1.06, 0.957, 0.958], "by_temperature_w_per_m_k": {"100 K": 0.462, "150 K": 0.672, "200 K": 0.818, "250 K": 0.919, "300 K": 0.993, "400 K": 1.09, "500 K": 1.15, "600 K": 1.18}}, "dielectric_response": {"method": "Perturbation theory in r²SCAN+rVV10 by our DFT code, on a shifted 2×2×2 mesh, with the ions' part from the harmonic modes at Γ. One soft mode can dominate that part in a cell.", "known_error": "These weren't themselves checked against measurements. In 356 oxide cells both constants were a median 2% above those of a method in VASP, whose static constant erred by about 25% against measured oxides. That one was 1.6 to 1.8 times too high for five of nine films with much La or Zr, and only 0.4 to 0.6 of the four highest measured constants, those of Nb₂O₅, SrTa₂O₆, LaLuO₃ and a bismuth borate.", "electronic_dielectric_constant": 2.86, "static_dielectric_constant": 8.67, "mean_born_charges_e": {"Ca": 2.38, "Mg": 2.0, "N": -2.1, "O": -1.79, "Si": 3.02}}, "run_times": ["r²SCAN+rVV10 relaxation, perturbation theory with a field and Allen–Feldman sums in our DFT code (101 atoms): 432 s on 16 vCPUs (AMD EPYC)."]}